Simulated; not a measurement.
{"formula": "ZnMnGa4S8", "space_group": "P-4", "property": "phonon spectrum", "method": {"name": "harmonic phonons by finite displacements in r²SCAN", "program": "The DFT code for the forces and phonopy 4.13 for the interpolation, with our own scripts for the force constants and sums", "known_error": "In our tests of r²SCAN on magnetic insulators, mostly with a U, the highest optical frequency at Γ, without any longitudinal shift, was typically 1% from the measured one and at worst 35% (17 crystals), and the entropy, which lacks the spins' part, up to 22% too low (4)."}, "notes": ["The force constants are from frozen waves at 8 distinct wavevectors, on a superlattice that is at least 10 Å across.", "Its magnetic state has less symmetry than its space group, as has any distortion that comes with it, which can split modes, and where it makes two kinds of one named point, the softer is listed.", "The LO–TO splitting is from Born charges and ε∞ found by perturbation theory with PBEsol+U, on the crystal as relaxed in PBEsol+U, with a U of 3.9 eV on Mn, so the longitudinal modes and the highest frequency are less sure than the rest.", "The optical frequencies at Γ are without the shift of the longitudinal modes.", "The sums over the modes are given whether or not the crystal survives to each temperature, and leave out anharmonicity, thermal expansion and the spins' part.", "An instability between the calculated wavevectors could be missed, as could a weak one to a uniform strain.", "The Debye temperature is that of a Debye spectrum with the same mean frequency, and can lie far from the usual one, which rests on the sound waves.", "The dispersion's lines are in the reciprocal axes of the conventional cell, and run from Γ up to the wave that doubles the primitive cell. A point with * is interpolated, which is least sure for the lowest branches, and can make a real mode imaginary. At ζ = 0 the longitudinal modes have their shift for that direction. The moments make some equivalent directions unlike. Each line is only one of those, and its indices don't say which.", "The remaining notes are on the crystal's structure and ground state.", "r²SCAN can choose the wrong magnetic order, or give one to a crystal that really has none."], "caution": "The crystal's structure or ground state is in some doubt; see the notes after the results.", "structure": {"cell": {"a": 5.377, "c": 10.355}, "sites": [["Zn", "1a", 0, 0, 0], ["Mn", "1d", 0.5, 0.5, 0.5], ["Ga", "1b", 0, 0, 0.5], ["Ga", "1c", 0.5, 0.5, 0], ["Ga", "2g", 0, 0.5, 0.2478], ["S", "4h", 0.2385, 0.2426, 0.6324], ["S", "4h", 0.2523, 0.7421, 0.8712]], "relaxed_in": "r²SCAN", "starting_structure": "a calculated one, made by putting other elements into a structure from the Materials Project or the Crystallography Open Database and relaxing it with the learned potential PET-OMat"}, "values": {"has_imaginary_modes": false, "highest_frequency_cm-1": 388, "optical_frequencies_at_gamma_cm-1": [80, 80, 93, 93, 97, 107, 107, 112, 121, 127, 127, 139, 139, 141, 167, 214, 224, 251, 251, 270, 272, 272, 277, 310, 322, 322, 323, 336, 336, 337, 338, 348, 348, 355, 357, 357, 360, 371, 381], "highest_longitudinal_frequency_at_gamma_cm-1": 385, "frequencies_at_zone_boundary_cm-1": {"Z": [48, 48, 53, 53, 69, 72, 102, 102, 105, 106, 106, 107, 130, 130, 136, 136, 165, 167, 218, 224, 251, 251, 272, 272, 276, 280, 311, 319, 327, 327, 330, 330, 343, 350, 350, 350, 356, 356, 362, 363, 385, 388], "R": [57, 60, 79, 82, 96, 96, 103, 108, 109, 111, 115, 122, 123, 125, 135, 140, 161, 161, 221, 226, 237, 240, 246, 260, 271, 276, 310, 317, 327, 331, 334, 335, 342, 348, 356, 357, 360, 363, 367, 370, 372, 373], "M": [62, 62, 71, 71, 84, 84, 85, 89, 93, 93, 110, 111, 118, 123, 142, 142, 176, 176, 240, 243, 246, 246, 259, 266, 266, 267, 311, 311, 319, 326, 331, 331, 342, 346, 346, 350, 361, 361, 362, 365, 369, 371], "X": [68, 74, 76, 77, 82, 82, 97, 99, 114, 116, 118, 125, 125, 128, 135, 140, 161, 162, 221, 226, 238, 242, 244, 264, 267, 277, 311, 318, 322, 325, 339, 340, 344, 348, 356, 357, 361, 364, 366, 367, 373, 375], "A": [73, 73, 75, 78, 79, 81, 82, 82, 99, 99, 103, 111, 118, 123, 136, 137, 178, 178, 246, 247, 247, 249, 254, 255, 266, 266, 311, 311, 324, 331, 331, 334, 340, 347, 347, 347, 361, 361, 362, 365, 368, 371]}, "dispersion_cm-1": {"(ζ, 0, 0)": {"ζ = 0": [0, 0, 0, 80, 80, 93, 93, 97, 107, 109, 112, 121, 127, 127, 139, 140, 141, 167, 214, 224, 251, 254, 270, 272, 273, 277, 310, 322, 323, 336, 336, 337, 338, 347, 348, 353, 355, 357, 360, 371, 377, 381], "ζ = 1/4*": [45, 47, 63, 78, 84, 89, 96, 100, 104, 111, 116, 122, 126, 131, 133, 138, 150, 168, 217, 223, 247, 249, 258, 268, 269, 277, 312, 321, 323, 325, 337, 338, 346, 349, 352, 354, 357, 360, 363, 370, 375, 377], "ζ = 1/2": [68, 74, 76, 77, 82, 82, 97, 99, 114, 116, 118, 125, 125, 128, 135, 140, 161, 162, 221, 226, 238, 242, 244, 264, 267, 277, 311, 318, 322, 325, 339, 340, 344, 348, 356, 357, 361, 364, 366, 367, 373, 375]}, "(ζ, ζ, 0)": {"ζ = 0": [0, 0, 0, 80, 80, 93, 93, 97, 107, 109, 112, 121, 127, 127, 139, 140, 141, 167, 214, 224, 251, 254, 270, 272, 273, 277, 310, 322, 323, 336, 336, 337, 338, 347, 348, 353, 355, 357, 360, 371, 377, 381], "ζ = 1/4*": [49, 68, 73, 79, 83, 89, 95, 98, 104, 107, 114, 116, 124, 127, 132, 135, 164, 172, 222, 226, 243, 250, 254, 264, 272, 276, 310, 316, 323, 326, 336, 337, 345, 348, 350, 356, 359, 359, 363, 368, 372, 376], "ζ = 1/2": [62, 62, 71, 71, 84, 84, 85, 89, 93, 93, 110, 111, 118, 123, 142, 142, 176, 176, 240, 243, 246, 246, 259, 266, 266, 267, 311, 311, 319, 326, 331, 331, 342, 346, 346, 350, 361, 361, 362, 365, 369, 371]}, "(0, 0, ζ)": {"ζ = 0": [0, 0, 0, 80, 80, 93, 93, 97, 107, 107, 112, 121, 127, 127, 139, 139, 141, 176, 214, 224, 251, 251, 272, 272, 273, 285, 310, 322, 322, 323, 336, 336, 338, 348, 348, 353, 355, 357, 357, 371, 380, 385], "ζ = 1/4*": [26, 26, 37, 70, 70, 96, 98, 98, 105, 107, 107, 111, 128, 128, 138, 138, 153, 174, 216, 224, 251, 251, 272, 272, 274, 283, 310, 321, 324, 324, 334, 334, 340, 349, 349, 352, 356, 356, 358, 368, 384, 386], "ζ = 1/2": [48, 48, 53, 53, 69, 72, 102, 102, 105, 106, 106, 107, 130, 130, 136, 136, 165, 167, 218, 224, 251, 251, 272, 272, 276, 280, 311, 319, 327, 327, 330, 330, 343, 350, 350, 350, 356, 356, 362, 363, 385, 388]}}, "density_of_states": {"bin_width_cm-1": 20, "percent_of_modes": [0, 0, 2, 6, 9, 10, 10, 1, 4, 0, 1, 4, 7, 7, 0, 5, 10, 12, 11, 0]}, "mean_frequency_cm-1": 226, "mean_frequency_by_element_cm-1": {"Zn": 143, "Mn": 168, "Ga": 183, "S": 265}, "debye_temperature_of_the_mean_frequency_K": 433, "widest_gap_cm-1": 36, "branch_groups": [{"branches": 18, "range_cm-1": [0, 178], "kinetic_energy_percent": {"Ga": 43, "S": 34, "Zn": 12, "Mn": 11}}, {"branches": 8, "range_cm-1": [214, 285], "kinetic_energy_percent": {"S": 66, "Ga": 16, "Mn": 10}}, {"branches": 16, "range_cm-1": [309, 388], "kinetic_energy_percent": {"S": 79, "Ga": 18}}], "zero_point_energy_meV_per_atom": 42.0, "vibrational_free_energy_meV_per_atom": {"50 K": 42, "100 K": 39, "200 K": 24, "298 K": -1, "600 K": -118, "1000 K": -331}, "vibrational_entropy_J_per_K_mol_atoms": {"50 K": 2.8, "100 K": 8.7, "200 K": 19.9, "298 K": 28.3, "600 K": 44.6, "1000 K": 57.1}, "isochoric_heat_capacity_J_per_K_mol_atoms": {"50 K": 5.5, "100 K": 12.2, "200 K": 19.6, "298 K": 22.2, "600 K": 24.2, "1000 K": 24.7}, "isochoric_specific_heat_at_298_K_J_per_g_K": 0.474, "mean_on_site_force_constant_N_per_m": {"Zn": 102, "Mn": 119, "Ga": 185, "S": 152}, "rms_displacement_along_one_axis_at_298_K_Å": {"Zn": 0.107, "Mn": 0.109, "Ga": 0.097, "S": 0.099}, "rms_displacement_along_one_axis_at_0_K_Å": {"Zn": 0.048, "Mn": 0.05, "Ga": 0.044, "S": 0.052}, "rms_displacement_by_axis_at_298_K_Å": {"Zn": {"c": 0.113, "perpendicular to c": 0.103}, "Mn": {"c": 0.118, "perpendicular to c": 0.104}, "Ga": {"c": 0.094, "perpendicular to c": 0.098}, "S": {"c": 0.1, "perpendicular to c": 0.098}}}, "ground_state": {"method": "r²SCAN", "program": "dft", "energy_above_hull_meV_per_atom": 1, "magnetic_order": "antiferromagnetic"}, "notes_on_the_results": {"notes": ["The zone's boundary is listed only where a wave doubles the cell. The softest mode there has 42% of its kinetic energy on Ga, 35% on S and 21% on Zn, and moves the atoms mostly perpendicular to c. Zn moves furthest.", "The forces are those of its calculated antiferromagnetic order at 0 K.", "The remaining notes are on the crystal's structure and ground state.", "Without a U, the gap in r²SCAN of a compound with moments on an open d shell can be several times too narrow."]}, "run_times": {"this_property": ["r²SCAN single point, 201 runs (spin-polarised): from 16 s (28 atoms, 32 k-points) to 84 s (56 atoms, 16 k-points) on 16 vCPUs (AMD EPYC), summing to 2.0 h.", "PBEsol+U single point (28 atoms, 20 k-points, spin-polarised): 26 s on 4 vCPUs (AMD EPYC).", "PBEsol+U single point (28 atoms, 64 k-points, spin-polarised): 26 s on 16 vCPUs (AMD EPYC).", "PBEsol+U relaxation (28 atoms, 20 k-points, spin-polarised, 6 steps): 25 s on 16 vCPUs (AMD EPYC).", "PBEsol+U single point with band energies, 2 runs (28 atoms, 64 k-points, spin-polarised): 25 s (bands at 5 k-points) and 73 s (bands at 70 k-points) on 16 vCPUs (AMD EPYC).", "PBEsol+U DFPT permittivity and Born charges with their ground state (28 atoms, 24 k-points, further k-points of its own for the field's response, spin-polarised): 80 s on 16 vCPUs (AMD EPYC).", "phonopy, phonon spectrum and thermal properties from given force constants (14 atoms): 4 s on 4 vCPUs (AMD EPYC).", "phonopy, phonon density of states from given force constants (14 atoms): 2 s on 4 vCPUs (AMD EPYC).", "phonopy, phonon dispersion from given force constants (14 atoms): 1 s on 4 vCPUs (AMD EPYC).", "Together these used 32 vCPU-hours."]}}